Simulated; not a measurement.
{"material": "amorphous SiO₂/largely crystalline HfO₂ with an oxide layer of 75% Th and 25% Ge", "family": "dipole layers between amorphous silica and largely crystalline hafnia", "design": {"dopant": "Ge", "codopant": "Th", "share": 75}, "added_cations_1e14_per_cm2": {"Ge": 1.81, "Th": 5.44}, "method": "Learned potentials made this structure. NEP89 quenched the two films, and PET-MAD relaxed them, and then, with every mass set to 25 u, melted the middle of the stack at 5000 K, held it at 3200 K for 4.5 ps, cooled it to 1400 K in 9 ps and then to 100 K, and relaxed it. r²SCAN at 500 eV (PAW, Γ point, dipole correction) then relaxed it for up to 12 steps, towards 0.12 eV/Å. Atoms tagged 0 stayed where the potentials put them, and those tagged 2 moved as one body. The undoped stacks' and crystalline oxides' values were calculated beforehand in the DFT code, with the same PAW files. A threshold shift is the vacuum step of a blank, which is the same stack with a layer of HfO₂, less this stack's.", "check_against_measurements": "This method missed its check: for six elements, differences between mean shifts were 0.32 V off, where 0.25 was allowed and predicting no change gives 0.44. That supports a large change's direction, and not its size. The other quantities are unchecked. No measured shift was compared for Ge. No measured shift was compared for Th.", "limits": "There is no silicon channel, gate metal or fixed charge, and the layer was put at the interface by hand. The potentials have no explicit long-range electrostatics. PET-MAD's energies favour large dipoles more than r²SCAN's do, so it probably exaggerates differences between layers. The slab's free faces can set its gap. The melt's height is fixed by an assumed volume for each oxide, which the added thickness mostly repeats.", "note": "This is one small glass. Its step scatters from glass to glass by 0.6 to 1.2 V, depending on the layer, so only the mean of many is a prediction. A state's shares are as the DFT code divides it among the atoms, and another division would give other shares.", "zero_of_the_shifts": "The blank only adds HfO₂ to HfO₂, which should shift nothing, yet its vacuum step lies 0.26 ± 0.05 V from that of the stack with no layer, for an unknown cause. So the zero of these shifts is unsure by about that much, and those from the blank were mostly more negative than the measured ones.", "threshold_shift_of_all_cells_V": {"mean": -0.305, "standard_error": 0.062, "cells": 126, "mean_from_the_stack_with_no_layer": -0.036}, "r2SCAN": {"vacuum_step_hafnia_less_silica_eV": -1.326, "slab_gap_eV": 4.106, "highest_filled_state_shares": {"O": 0.93, "Si": 0.01, "Hf": 0.02, "Ge": 0.0, "Th": 0.03}, "lowest_empty_state_shares": {"O": 0.43, "Si": 0.0, "Hf": 0.57, "Ge": 0.0, "Th": 0.0}, "threshold_shift_V": -0.245, "largest_force_left_eV_per_angstrom": 0.093, "dopants": {"Ge": {"effective_coordination_number": 4.25, "oxygen_bond_angstrom": 1.787, "share_of_its_oxygens_on_Si": 0.22, "share_of_its_oxygens_on_Hf": 0.67}, "Th": {"effective_coordination_number": 5.92, "oxygen_bond_angstrom": 2.339, "share_of_its_oxygens_on_Si": 0.55, "share_of_its_oxygens_on_Hf": 0.45}}, "Si_O_Si_bridges": 37, "oxygens_on_one_Si": 22, "O_O_bonds": 0}, "structure_from_the_learned_potentials": {"cell_angstrom": [10.5, 10.5, 30.0], "elements": "O Si Si O O Si Si O O Si O O O O O O Si Si O O O O O Si O O O O O Si O O Si Si Si O O O O O Si O Si O O Si O Si O O O O O O Si Si Si O Si O Si O O O O O Si Si Si O O O O O O O Hf O O Hf Hf O Hf O Hf O O Hf O O O Hf O O Hf O Hf O O Hf O O O O Hf O O O Hf Hf O O O Hf O Hf O Hf O O O Hf O Hf O Hf O O O Hf O O Hf O O Hf O Hf O O O Hf O O O O O O Ge O O Th O Th O Th O O Th O O Th O O Th Ge O O", "tags": "011101101001001000001100111100000101100011010011010001100011010011011000122121121211212112122221111211222212211222212111211221121211122122112122111111111111111111111111", "positions_angstrom": [[3.617, 1.126, 7.546], [1.661, 1.108, 10.731], [9.358, 10.338, 14.02], [8.96, 1.57, 10.613], [2.63, 7.328, 5.72], [6.82, 8.12, 17.594], [1.142, 4.457, 15.085], [6.095, 4.151, 5.957], [8.747, 9.205, 12.99], [1.507, 3.139, 6.342], [9.418, 0.23, 6.173], [2.097, 8.228, 10.261], [2.141, 4.634, 6.103], [0.182, 6.115, 6.165], [6.076, 3.226, 10.403], [10.441, 2.784, 6.01], [6.279, 2.517, 6.147], [1.749, 6.162, 6.496], [7.219, 9.412, 7.025], [8.988, 1.961, 8.096], [9.294, 6.722, 13.693], [8.453, 0.24, 15.267], [2.459, 2.173, 5.446], [8.832, 9.543, 7.126], [8.08, 4.841, 10.792], [5.798, 10.38, 14.039], [10.492, 5.005, 10.828], [1.392, 9.682, 20.983], [9.32, 8.074, 6.73], [2.61, 7.685, 8.815], [4.846, 8.746, 6.486], [6.202, 2.205, 7.746], [6.778, 5.261, 6.947], [9.472, 7.81, 12.528], [9.443, 6.507, 7.101], [0.641, 0.833, 9.534], [7.393, 7.886, 16.106], [1.699, 2.822, 7.937], [9.465, 6.393, 8.733], [7.808, 2.2, 5.695], [1.941, 8.711, 11.801], [5.766, 5.953, 10.722], [3.26, 8.761, 6.263], [0.562, 8.074, 12.357], [5.09, 1.649, 5.43], [9.194, 1.832, 6.472], [3.02, 1.579, 10.028], [5.075, 1.187, 14.626], [9.324, 9.931, 8.625], [8.929, 7.286, 11.097], [3.969, 6.852, 9.129], [2.619, 8.9, 7.741], [6.53, 4.688, 8.447], [5.896, 2.605, 14.981], [6.484, 4.604, 11.191], [3.077, 2.262, 8.573], [6.088, 8.315, 7.392], [6.265, 6.781, 6.902], [9.294, 5.927, 10.281], [1.198, 2.271, 11.764], [3.602, 1.123, 5.915], [1.598, 5.808, 14.351], [8.343, 5.433, 6.602], [1.749, 6.509, 8.103], [3.784, 1.514, 13.691], [1.856, 10.356, 11.753], [5.746, 3.326, 8.824], [9.536, 0.934, 9.251], [5.205, 7.368, 10.103], [5.972, 8.356, 9.025], [3.092, 10.142, 5.413], [4.138, 3.494, 8.673], [6.354, 4.132, 12.735], [0.153, 7.909, 22.564], [0.202, 9.66, 24.519], [3.564, 4.804, 18.367], [1.567, 9.658, 23.044], [2.769, 1.493, 18.063], [3.864, 2.987, 20.505], [6.816, 2.651, 23.062], [8.732, 7.686, 20.677], [5.405, 0.906, 22.574], [4.104, 10.106, 17.894], [8.342, 1.836, 17.625], [9.408, 4.402, 24.154], [10.142, 7.376, 16.283], [8.26, 9.656, 24.584], [10.009, 3.991, 20.535], [9.614, 1.355, 13.383], [7.928, 4.401, 22.776], [8.6, 5.67, 17.553], [6.816, 6.152, 23.062], [3.003, 9.656, 24.578], [8.262, 6.156, 24.584], [1.567, 2.657, 23.041], [9.256, 2.109, 20.262], [2.352, 8.154, 20.047], [2.925, 8.406, 13.05], [5.408, 1.372, 18.71], [6.819, 9.653, 23.058], [7.12, 6.48, 20.883], [3.82, 10.054, 19.93], [5.446, 2.652, 24.535], [5.401, 4.401, 22.576], [1.566, 6.158, 23.044], [2.682, 7.908, 22.76], [9.679, 6.049, 20.07], [7.931, 7.903, 22.771], [9.406, 7.904, 24.154], [2.559, 4.368, 20.096], [1.276, 2.903, 20.952], [5.402, 7.897, 22.575], [8.261, 2.651, 24.587], [9.408, 0.905, 24.153], [5.447, 6.15, 24.535], [4.672, 1.288, 20.625], [0.151, 4.407, 22.562], [7.302, 2.414, 19.182], [5.867, 6.766, 17.887], [10.445, 4.653, 16.192], [0.203, 2.657, 24.52], [8.543, 6.376, 15.528], [6.26, 3.919, 18.233], [4.149, 4.405, 24.156], [5.446, 9.654, 24.525], [0.141, 6.18, 17.95], [4.87, 4.921, 15.773], [2.685, 0.906, 22.758], [7.897, 7.9, 18.819], [4.15, 7.904, 24.156], [0.218, 0.233, 18.624], [3.925, 7.744, 15.517], [10.248, 0.406, 20.508], [2.68, 4.41, 22.76], [0.202, 6.156, 24.52], [3.942, 6.474, 17.096], [0.156, 0.911, 22.562], [4.151, 0.904, 24.155], [2.245, 9.794, 16.744], [6.506, 2.157, 20.975], [7.933, 0.904, 22.768], [7.225, 5.606, 18.981], [3.004, 2.657, 24.571], [3.004, 6.159, 24.575], [2.262, 6.233, 20.856], [0.798, 4.447, 19.004], [0.416, 9.909, 14.371], [0.288, 3.495, 13.981], [6.116, 4.617, 14.479], [7.771, 4.453, 15.134], [8.779, 9.672, 20.828], [9.636, 3.229, 11.92], [8.063, 4.109, 19.95], [4.351, 3.015, 17.104], [1.955, 6.408, 16.961], [5.246, 8.277, 13.661], [2.37, 3.425, 15.464], [4.471, 0.854, 16.129], [8.883, 2.413, 15.727], [6.34, 6.392, 14.097], [5.022, 8.244, 11.426], [1.548, 7.888, 15.115], [3.566, 8.054, 18.409], [0.758, 7.8, 19.034], [1.661, 1.512, 14.054], [1.334, 0.668, 17.414], [5.933, 9.422, 17.657], [0.534, 1.558, 16.134]]}, "structure_after_r2SCAN": {"cell_angstrom": [10.5, 10.5, 30.0], "elements": "O Si Si O O Si Si O O Si O O O O O O Si Si O O O O O Si O O O O O Si O O Si Si Si O O O O O Si O Si O O Si O Si O O O O O O Si Si Si O Si O Si O O O O O Si Si Si O O O O O O O Hf O O Hf Hf O Hf O Hf O O Hf O O O Hf O O Hf O Hf O O Hf O O O O Hf O O O Hf Hf O O O Hf O Hf O Hf O O O Hf O Hf O Hf O O O Hf O O Hf O O Hf O Hf O O O Hf O O O O O O Ge O O Th O Th O Th O O Th O O Th O O Th Ge O O", "tags": "011101101001001000001100111100000101100011010011010001100011010011011000122121121211212112122221111211222212211222212111211221121211122122112122111111111111111111111111", "positions_angstrom": [[3.617, 1.126, 7.546], [1.638, 1.128, 10.703], [9.291, 10.401, 13.952], [8.927, 1.527, 10.602], [2.63, 7.328, 5.72], [6.647, 8.254, 17.477], [1.017, 4.549, 15.006], [6.095, 4.151, 5.957], [8.71, 9.284, 12.891], [1.507, 3.139, 6.342], [9.418, 0.23, 6.173], [2.084, 8.222, 10.252], [2.141, 4.634, 6.103], [0.182, 6.115, 6.165], [6.086, 3.227, 10.397], [10.441, 2.784, 6.01], [6.279, 2.517, 6.147], [1.749, 6.162, 6.496], [7.219, 9.412, 7.025], [8.988, 1.961, 8.096], [9.198, 6.788, 13.606], [8.393, 0.204, 15.226], [2.459, 2.173, 5.446], [8.832, 9.543, 7.126], [8.033, 4.897, 10.795], [5.699, 10.458, 14.0], [10.455, 5.054, 10.836], [1.048, 9.775, 20.884], [9.32, 8.074, 6.73], [2.61, 7.685, 8.815], [4.846, 8.746, 6.486], [6.202, 2.205, 7.746], [6.778, 5.261, 6.947], [9.415, 7.874, 12.455], [9.443, 6.507, 7.101], [0.636, 0.864, 9.49], [7.214, 8.032, 15.987], [1.699, 2.822, 7.937], [9.465, 6.393, 8.733], [7.808, 2.2, 5.695], [1.906, 8.735, 11.773], [5.726, 5.964, 10.699], [3.26, 8.761, 6.263], [0.516, 8.107, 12.319], [5.09, 1.649, 5.43], [9.194, 1.832, 6.472], [3.016, 1.589, 10.029], [4.954, 1.266, 14.541], [9.324, 9.931, 8.625], [8.878, 7.349, 11.028], [3.969, 6.852, 9.129], [2.619, 8.9, 7.741], [6.53, 4.688, 8.447], [5.812, 2.645, 14.944], [6.438, 4.626, 11.176], [3.077, 2.262, 8.573], [6.088, 8.315, 7.392], [6.265, 6.781, 6.902], [9.261, 5.958, 10.276], [1.142, 2.282, 11.722], [3.602, 1.123, 5.915], [1.522, 5.878, 14.271], [8.343, 5.433, 6.602], [1.749, 6.509, 8.103], [3.72, 1.649, 13.556], [1.816, 10.37, 11.703], [5.746, 3.326, 8.824], [9.525, 0.927, 9.246], [5.19, 7.389, 10.106], [5.972, 8.356, 9.025], [3.092, 10.142, 5.413], [4.138, 3.494, 8.673], [6.238, 4.175, 12.712], [-0.254, 8.022, 22.458], [-0.206, 9.773, 24.413], [3.337, 4.884, 18.288], [1.16, 9.772, 22.938], [2.554, 1.574, 17.981], [3.512, 3.072, 20.476], [6.409, 2.765, 22.956], [8.433, 7.811, 20.611], [4.998, 1.02, 22.468], [3.893, 10.173, 17.794], [7.979, 1.875, 17.545], [9.001, 4.516, 24.048], [9.962, 7.478, 16.139], [7.853, 9.769, 24.478], [9.713, 4.116, 20.405], [9.463, 1.438, 13.362], [7.52, 4.515, 22.67], [8.402, 5.782, 17.409], [6.409, 6.266, 22.956], [2.596, 9.77, 24.472], [7.855, 6.269, 24.478], [1.16, 2.771, 22.935], [8.958, 2.229, 20.122], [2.109, 8.272, 19.964], [2.884, 8.448, 13.024], [5.128, 1.478, 18.612], [6.412, 9.767, 22.952], [6.809, 6.617, 20.765], [3.51, 10.141, 19.827], [5.039, 2.765, 24.429], [4.993, 4.514, 22.47], [1.159, 6.272, 22.938], [2.275, 8.022, 22.654], [9.362, 6.18, 19.937], [7.523, 8.017, 22.665], [8.999, 8.018, 24.048], [2.267, 4.481, 19.978], [0.933, 3.014, 20.849], [4.995, 8.011, 22.469], [7.854, 2.765, 24.482], [9.001, 1.018, 24.047], [5.04, 6.263, 24.429], [4.343, 1.395, 20.496], [-0.257, 4.52, 22.457], [7.017, 2.539, 19.116], [5.697, 6.896, 17.765], [10.327, 4.766, 16.095], [-0.204, 2.771, 24.414], [8.329, 6.466, 15.398], [6.03, 4.052, 18.135], [3.742, 4.519, 24.05], [5.038, 9.767, 24.419], [-0.068, 6.307, 17.804], [4.729, 4.985, 15.667], [2.277, 1.019, 22.652], [7.713, 8.01, 18.702], [3.742, 8.018, 24.05], [-0.031, 0.361, 18.508], [3.812, 7.842, 15.489], [9.944, 0.526, 20.377], [2.273, 4.524, 22.654], [-0.205, 6.269, 24.415], [3.763, 6.572, 17.057], [-0.252, 1.025, 22.456], [3.743, 1.018, 24.049], [2.037, 9.858, 16.68], [6.162, 2.27, 20.885], [7.526, 1.018, 22.662], [7.044, 5.737, 18.862], [2.596, 2.77, 24.465], [2.596, 6.272, 24.47], [1.972, 6.333, 20.757], [0.524, 4.566, 18.89], [0.365, 10.015, 14.26], [0.219, 3.572, 13.891], [6.019, 4.652, 14.444], [7.69, 4.476, 15.053], [8.471, 9.802, 20.691], [9.577, 3.246, 11.863], [7.762, 4.232, 19.904], [4.149, 3.112, 17.007], [1.778, 6.538, 16.881], [5.191, 8.329, 13.678], [2.242, 3.512, 15.43], [4.227, 0.934, 15.996], [8.686, 2.399, 15.681], [6.36, 6.43, 14.11], [5.006, 8.26, 11.429], [1.409, 7.962, 15.034], [3.387, 8.122, 18.362], [0.57, 7.9, 18.905], [1.601, 1.616, 14.014], [1.133, 0.744, 17.329], [5.742, 9.547, 17.576], [0.37, 1.65, 16.048]]}, "run_times": ["melt and quench of 2 cells with the learned potential PET-MAD, 64 runs (168 atoms): 3,576 to 6,918 s each on 4 vCPUs (AMD EPYC, Intel Xeon).", "r²SCAN relaxation, 127 runs (168 atoms): 183 to 1,219 s each on 16 vCPUs (AMD EPYC, Intel Xeon).", "HSE06 single point, 4 runs (168 atoms): 518 to 1,259 s each on 16 vCPUs (AMD EPYC, Intel Xeon)."]}